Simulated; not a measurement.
{"formula": "Ag2GeS3", "space_group": "Cc", "property": "orbital make-up of the electronic states", "method": {"name": "r²SCAN, with Löwdin's projections of the states", "program": "our DFT code", "known_error": "In our tests on 61 crystals, our DFT code and VASP agreed within 0.05 eV on a centre and 1 point on a share nine times in ten, but another choice of orbitals often changes a share by 10 to 60% of itself, and typically moves a centre by 0.1 eV, or by 0.3 for an early metal's d and 0.7 for a metal's p."}, "notes": ["Our DFT code projects the states on free atoms' orbitals, made orthogonal by Löwdin's method, and our own script averages over energy, so counts and shares are approximate.", "A shell's centre is the mean energy of the middle 80% of its filled states, over all its element's atoms, and its marks are the means around their 10% and 90% points. Its count includes its share of the bonds, so a formally empty shell has one too.", "Energies are from the valence-band top, and states are counted down to −12 eV, or −17 for Ge 4s, Ge 4p and S 3p. A shell may have gaps between its marks, so its centre is a mean and needn't be a level. Weight in a distant band can pull a mark far out, and the centre too.", "The shares of the highest filled and the lowest empty state are means over any states that are degenerate with them. Those within 0.3 eV can differ, since a flatter band nearby can outweigh that state.", "The remaining notes are on the crystal's structure and ground state.", "r²SCAN puts Cu's and Ag's filled d levels too high, so such a compound's gap is typically 0.6 to 1.1 eV too narrow, and can close."], "caution": "Some of these results are doubtful; see the notes after them.", "values": {"filled_shells": {"Ag 4d": {"electrons_per_atom": 9.8, "centre_eV": -3.13, "lower_mark_eV": -4.5, "upper_mark_eV": -1.4}, "Ge 4s": {"electrons_per_atom": 1.2, "centre_eV": -10.55, "lower_mark_eV": -15.0, "upper_mark_eV": -6.2}, "Ge 4p": {"electrons_per_atom": 2.2, "centre_eV": null, "lower_mark_eV": null, "upper_mark_eV": -2.2}, "S 3p": {"electrons_per_atom": 4.7, "centre_eV": -3.29, "lower_mark_eV": -6.1, "upper_mark_eV": -0.6}}, "shares_within_0.3_eV_of_the_valence_band_top_percent": {"S 3p": 65, "Ag 4d": 30, "Ge 4p": 2, "the rest": 3}, "shares_within_0.3_eV_of_the_conduction_band_bottom_percent": {"S 3p": 26, "Ge 4s": 19, "Ge 4p": 4, "Ag 4d": 3, "the rest": 48}, "shares_of_the_highest_filled_state_percent": {"S 3p": 66, "Ag 4d": 29, "Ge 4p": 2, "the rest": 3}, "shares_of_the_lowest_empty_state_percent": {"Ge 4s": 20, "S 3p": 17, "Ge 4p": 4, "Ag 4d": 2, "the rest": 58}}, "structure": {"cell": {"a": 6.739, "b": 12.371, "c": 6.639, "beta": 105.44}, "sites": [["Ag", "4a", 0, 0.0971, 0], ["Ag", "4a", 0.0213, 0.2593, 0.5112], ["Ge", "4a", 0.4751, 0.0804, 0.4801], ["S", "4a", 0.1058, 0.4334, 0.3427], ["S", "4a", 0.1252, 0.2753, 0.9027], ["S", "4a", 0.1406, 0.0812, 0.3997]], "relaxed_in": "r²SCAN", "starting_structure": "a calculated one from the Open Quantum Materials Database"}, "ground_state": {"method": "r²SCAN", "program": "our DFT code", "energy_above_hull_meV_per_atom": 7, "magnetic_order": "none"}, "notes_on_the_results": {"notes": ["Part of Ge 4p lies far down, among the s bands, which pull its lower mark down to −13.5 eV, and can pull its centre too, which comes out at −6.78 eV, so neither is given as a value.", "The rest of the states lies in shells that aren't named, such as most elements' outer s, or in no orbital, as between the atoms. At the conduction-band bottom it is so large that the named shells are a poor description. Most metals' empty p shells aren't projected on, so their neighbours' counts and shares take in part of that weight.", "The remaining notes are on the crystal's structure and ground state.", "Started from a learned potential's guess instead, DFT relaxes the crystal into another form, with space group Cc and 21.77 Å³ per atom, which is 7 meV per atom lower.", "The crystal lies 7 meV per atom above another structure of this formula, one from our own calculations in space group Cc too but with its atoms arranged differently."]}, "run_times": {"this_property": ["Our DFT code, r²SCAN single point with density of states (12 atoms, 5×5×5 k-mesh, 900-point k-mesh for the density of states): 49 s on 16 vCPUs (AMD EPYC)."]}}